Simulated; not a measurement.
{"material": "amorphous SiO₂/largely crystalline HfO₂ with an oxide layer of 75% Nb and 25% Ac", "family": "dipole layers between amorphous silica and largely crystalline hafnia", "design": {"dopant": "Ac", "codopant": "Nb", "share": 75}, "added_cations_1e14_per_cm2": {"Ac": 1.81, "Nb": 5.44}, "method": "Learned potentials made this structure. NEP89 quenched the two films, and PET-MAD relaxed them, and then, with every mass set to 25 u, melted the middle of the stack at 5000 K, held it at 3200 K for 4.5 ps, cooled it to 1400 K in 9 ps and then to 100 K, and relaxed it. r²SCAN at 500 eV (PAW, Γ point, dipole correction) then relaxed it for up to 12 steps, towards 0.12 eV/Å. Atoms tagged 0 stayed where the potentials put them, and those tagged 2 moved as one body. The undoped stacks' and crystalline oxides' values were calculated beforehand in the DFT code, with the same PAW files. A threshold shift is the vacuum step of a blank, which is the same stack with a layer of HfO₂, less this stack's.", "check_against_measurements": "This method missed its check: for six elements, differences between mean shifts were 0.32 V off, where 0.25 was allowed and predicting no change gives 0.44. That supports a large change's direction, and not its size. The other quantities are unchecked. No measured shift was compared for Ac. No measured shift was compared for Nb.", "limits": "There is no silicon channel, gate metal or fixed charge, and the layer was put at the interface by hand. The potentials have no explicit long-range electrostatics. PET-MAD's energies favour large dipoles more than r²SCAN's do, so it probably exaggerates differences between layers. The slab's free faces can set its gap. The melt's height is fixed by an assumed volume for each oxide, which the added thickness mostly repeats.", "note": "This is one small glass. Its step scatters from glass to glass by 0.6 to 1.2 V, depending on the layer, so only the mean of many is a prediction. A state's shares are as the DFT code divides it among the atoms, and another division would give other shares.", "zero_of_the_shifts": "The blank only adds HfO₂ to HfO₂, which should shift nothing, yet its vacuum step lies 0.26 ± 0.05 V from that of the stack with no layer, for an unknown cause. So the zero of these shifts is unsure by about that much, and those from the blank were mostly more negative than the measured ones. This layer's mean shift is negative from the blank and positive from the stack with no layer, so the calculation doesn't show which way it moves a threshold.", "threshold_shift_of_all_cells_V": {"mean": -0.181, "standard_error": 0.074, "cells": 128, "mean_from_the_stack_with_no_layer": 0.084}, "r2SCAN": {"vacuum_step_hafnia_less_silica_eV": -2.51, "slab_gap_eV": 2.563, "highest_filled_state_shares": {"Si": 0.03, "O": 0.92, "Hf": 0.0, "Nb": 0.0, "Ac": 0.05}, "lowest_empty_state_shares": {"Si": 0.0, "O": 0.3, "Hf": 0.07, "Nb": 0.63, "Ac": 0.0}, "threshold_shift_V": 1.269, "largest_force_left_eV_per_angstrom": 0.111, "dopants": {"Ac": {"effective_coordination_number": 6.51, "oxygen_bond_angstrom": 2.56, "share_of_its_oxygens_on_Si": 0.85, "share_of_its_oxygens_on_Hf": 0.15}, "Nb": {"effective_coordination_number": 4.85, "oxygen_bond_angstrom": 1.934, "share_of_its_oxygens_on_Si": 0.26, "share_of_its_oxygens_on_Hf": 0.65}}, "Si_O_Si_bridges": 41, "oxygens_on_one_Si": 15, "O_O_bonds": 0}, "structure_from_the_learned_potentials": {"cell_angstrom": [10.5, 10.5, 30.0], "elements": "Si Si O O O O Si Si O Si Si Si O O Si O O O O O Si Si Si O Si Si O O Si Si O Si O O O O O Si Si O O O O O O O O O O O Si O Si O O O Si O O O Si O O O O O O O O Si Si O O O O O Hf Hf Hf O O O Hf O O O O O Hf O Hf O Hf O O O O Hf O O Hf O Hf Hf Hf O O Hf Hf O Hf O O O O O Hf O O O O O Hf Hf Hf O Hf O Hf O O O O O O Hf O O O O O Hf O Hf O O Nb O O O Ac Nb O O Nb O O O O O Nb Nb Ac O O Nb O O O O", "tags": "11101110100010000010101010011111000100001110011001001010010111100110010111211111121212222121212112221222111211222212111221212112221111222222112111111111111111111111111111", "positions_angstrom": [[1.574, 2.635, 12.289], [8.14, 1.029, 9.345], [10.361, 9.832, 12.385], [2.651, 1.291, 7.372], [1.198, 3.221, 13.793], [6.256, 8.856, 12.695], [2.605, 9.474, 9.962], [8.625, 1.405, 6.262], [4.836, 5.724, 13.632], [2.862, 2.906, 7.302], [1.826, 6.92, 8.655], [10.411, 3.842, 6.213], [0.302, 1.724, 11.977], [6.499, 3.457, 7.536], [7.624, 4.631, 7.58], [4.256, 3.054, 6.381], [7.015, 5.874, 6.756], [8.949, 10.359, 5.84], [3.256, 8.924, 11.304], [7.37, 8.236, 5.714], [6.1, 10.182, 13.636], [3.783, 0.12, 7.41], [2.78, 4.421, 10.124], [3.461, 9.398, 6.378], [6.77, 7.619, 11.747], [7.291, 8.768, 8.92], [8.755, 1.414, 7.906], [1.143, 3.473, 16.284], [4.436, 1.958, 13.089], [7.725, 3.938, 10.448], [5.49, 0.824, 12.639], [0.887, 6.681, 14.537], [2.096, 7.242, 5.509], [6.136, 8.044, 8.03], [7.091, 1.838, 5.776], [7.942, 6.854, 12.552], [9.135, 4.276, 7.126], [0.604, 6.722, 5.996], [6.324, 7.329, 6.567], [3.176, 3.6, 8.761], [9.432, 3.959, 15.483], [7.475, 0.114, 14.336], [7.555, 2.369, 10.052], [7.843, 4.937, 9.144], [9.776, 2.42, 5.631], [7.427, 8.094, 10.361], [1.607, 8.382, 9.282], [1.421, 3.504, 6.796], [3.222, 7.095, 7.832], [6.61, 4.433, 11.486], [3.409, 7.758, 6.354], [8.639, 8.682, 7.961], [5.212, 5.004, 12.16], [4.869, 7.239, 5.845], [2.99, 1.845, 12.362], [10.0, 7.893, 5.732], [8.78, 8.806, 6.313], [1.685, 3.707, 11.105], [7.026, 10.352, 9.168], [2.026, 5.778, 9.74], [0.145, 2.953, 15.078], [10.048, 1.398, 15.0], [9.135, 4.2, 11.229], [5.224, 0.85, 7.185], [3.758, 9.966, 8.871], [8.551, 1.804, 17.493], [4.038, 4.752, 11.032], [0.204, 5.249, 5.376], [0.657, 6.54, 7.614], [0.148, 0.346, 11.131], [5.748, 2.313, 6.664], [9.337, 0.406, 10.228], [6.102, 0.742, 16.583], [9.272, 5.859, 20.725], [8.157, 2.426, 24.619], [3.478, 2.266, 16.971], [10.247, 4.832, 17.152], [10.481, 4.162, 20.469], [5.175, 4.191, 20.473], [9.852, 9.45, 15.795], [3.897, 9.521, 20.466], [2.907, 5.93, 24.612], [4.909, 7.674, 20.515], [0.099, 2.428, 24.561], [5.475, 6.7, 11.556], [8.159, 5.924, 24.614], [2.901, 9.429, 24.616], [0.053, 7.681, 22.605], [9.304, 7.678, 24.191], [6.698, 0.644, 19.12], [6.717, 9.425, 23.091], [9.143, 4.217, 18.779], [9.305, 0.675, 24.193], [6.45, 5.93, 20.954], [7.83, 4.172, 22.802], [1.305, 4.034, 18.829], [8.988, 10.261, 20.154], [4.051, 0.677, 24.192], [5.303, 0.676, 22.607], [7.832, 0.673, 22.805], [9.815, 7.997, 17.334], [5.304, 7.675, 22.605], [4.051, 7.678, 24.188], [4.053, 4.178, 24.193], [7.806, 2.521, 19.176], [6.396, 9.402, 20.973], [2.946, 5.857, 17.165], [1.468, 5.93, 23.085], [5.135, 0.714, 20.475], [1.286, 2.493, 20.966], [6.717, 5.924, 23.09], [7.831, 7.677, 22.803], [5.303, 4.176, 22.608], [0.054, 0.677, 22.606], [6.383, 7.701, 19.082], [0.1, 5.93, 24.559], [8.298, 0.42, 16.134], [0.799, 8.87, 18.422], [9.324, 2.387, 20.473], [2.581, 7.681, 22.797], [2.582, 0.68, 22.8], [1.089, 9.369, 20.945], [6.716, 2.423, 23.092], [2.79, 2.425, 18.891], [1.465, 9.43, 23.086], [6.49, 2.443, 20.923], [0.18, 0.758, 20.547], [0.095, 9.43, 24.561], [1.468, 2.429, 23.088], [2.906, 2.429, 24.617], [4.032, 0.64, 18.664], [3.855, 4.186, 18.851], [3.959, 5.892, 20.517], [8.078, 9.354, 17.467], [5.342, 9.425, 24.559], [9.304, 4.174, 24.189], [5.348, 2.425, 24.565], [5.35, 5.929, 24.565], [8.152, 9.426, 24.624], [2.582, 4.179, 22.802], [6.632, 4.225, 19.008], [7.828, 5.974, 19.306], [0.054, 4.175, 22.603], [0.2, 7.512, 20.406], [1.515, 0.165, 10.305], [0.562, 6.404, 18.577], [0.402, 10.077, 14.198], [8.952, 7.889, 19.372], [1.493, 0.778, 18.98], [0.246, 6.62, 16.03], [3.519, 4.262, 15.295], [9.487, 5.938, 11.94], [4.915, 3.471, 13.014], [8.623, 6.301, 17.393], [2.618, 9.563, 18.762], [10.256, 6.938, 10.794], [10.462, 5.832, 13.545], [2.362, 6.105, 14.416], [4.907, 9.766, 14.701], [4.216, 1.814, 14.708], [7.562, 9.404, 19.359], [4.343, 0.637, 16.298], [3.739, 7.9, 13.275], [3.982, 2.389, 20.553], [2.013, 0.171, 14.401], [2.588, 5.744, 18.9], [3.203, 9.582, 16.983], [3.088, 7.687, 19.162], [1.338, 5.878, 20.926], [1.063, 8.226, 14.111]]}, "structure_after_r2SCAN": {"cell_angstrom": [10.5, 10.5, 30.0], "elements": "Si Si O O O O Si Si O Si Si Si O O Si O O O O O Si Si Si O Si Si O O Si Si O Si O O O O O Si Si O O O O O O O O O O O Si O Si O O O Si O O O Si O O O O O O O O Si Si O O O O O Hf Hf Hf O O O Hf O O O O O Hf O Hf O Hf O O O O Hf O O Hf O Hf Hf Hf O O Hf Hf O Hf O O O O O Hf O O O O O Hf Hf Hf O Hf O Hf O O O O O O Hf O O O O O Hf O Hf O O Nb O O O Ac Nb O O Nb O O O O O Nb Nb Ac O O Nb O O O O", "tags": "11101110100010000010101010011111000100001110011001001010010111100110010111211111121212222121212112221222111211222212111221212112221111222222112111111111111111111111111111", "positions_angstrom": [[1.777, 2.524, 12.254], [8.176, 0.996, 9.348], [10.577, 9.799, 12.376], [2.651, 1.291, 7.372], [1.502, 3.061, 13.79], [6.473, 8.778, 12.632], [2.622, 9.464, 9.949], [8.625, 1.405, 6.262], [5.132, 5.599, 13.596], [2.862, 2.906, 7.302], [1.826, 6.92, 8.655], [10.411, 3.842, 6.213], [0.428, 1.723, 11.938], [6.499, 3.457, 7.536], [7.624, 4.631, 7.58], [4.256, 3.054, 6.381], [7.015, 5.874, 6.756], [8.949, 10.359, 5.84], [3.288, 8.925, 11.29], [7.37, 8.236, 5.714], [6.364, 10.117, 13.532], [3.783, 0.12, 7.41], [2.884, 4.444, 10.115], [3.461, 9.398, 6.378], [6.95, 7.533, 11.694], [7.291, 8.768, 8.92], [8.755, 1.414, 7.906], [1.444, 3.249, 16.284], [4.598, 1.818, 12.969], [7.841, 3.896, 10.411], [5.734, 0.751, 12.538], [1.176, 6.515, 14.42], [2.096, 7.242, 5.509], [6.136, 8.044, 8.03], [7.091, 1.838, 5.776], [8.108, 6.745, 12.491], [9.135, 4.276, 7.126], [0.604, 6.722, 5.996], [6.324, 7.329, 6.567], [3.176, 3.6, 8.761], [9.764, 3.816, 15.422], [7.75, 0.015, 14.233], [7.593, 2.34, 10.04], [7.843, 4.937, 9.144], [9.776, 2.42, 5.631], [7.557, 8.052, 10.314], [1.609, 8.378, 9.284], [1.421, 3.504, 6.796], [3.222, 7.095, 7.832], [6.795, 4.37, 11.523], [3.409, 7.758, 6.354], [8.639, 8.682, 7.961], [5.369, 4.941, 12.088], [4.869, 7.239, 5.845], [3.137, 1.621, 12.276], [10.0, 7.893, 5.732], [8.78, 8.806, 6.313], [1.898, 3.698, 11.179], [7.026, 10.352, 9.168], [2.072, 5.773, 9.744], [0.46, 2.773, 15.051], [10.35, 1.226, 14.957], [9.303, 4.123, 11.092], [5.224, 0.85, 7.185], [3.758, 9.966, 8.871], [8.924, 1.602, 17.395], [4.212, 4.783, 10.921], [0.204, 5.249, 5.376], [0.657, 6.54, 7.614], [0.218, 0.339, 11.116], [5.748, 2.313, 6.664], [9.361, 0.386, 10.27], [6.429, 0.606, 16.501], [9.767, 5.643, 20.661], [8.666, 2.188, 24.545], [3.792, 2.031, 16.915], [10.633, 4.667, 17.064], [10.971, 3.946, 20.391], [5.656, 3.959, 20.389], [10.174, 9.27, 15.723], [4.387, 9.286, 20.422], [3.417, 5.693, 24.539], [5.38, 7.447, 20.452], [0.608, 2.191, 24.488], [5.634, 6.65, 11.503], [8.668, 5.687, 24.54], [3.41, 9.192, 24.543], [0.562, 7.444, 22.531], [9.813, 7.44, 24.118], [7.139, 0.421, 19.051], [7.226, 9.188, 23.018], [9.606, 4.01, 18.724], [9.814, 0.437, 24.12], [6.944, 5.698, 20.897], [8.339, 3.935, 22.728], [1.805, 3.816, 18.808], [9.456, 10.065, 20.032], [4.56, 0.44, 24.118], [5.812, 0.438, 22.533], [8.341, 0.436, 22.732], [10.219, 7.831, 17.248], [5.813, 7.438, 22.531], [4.56, 7.441, 24.115], [4.563, 3.94, 24.12], [8.28, 2.301, 19.105], [6.89, 9.167, 20.914], [3.384, 5.721, 17.111], [1.977, 5.693, 23.012], [5.606, 0.491, 20.409], [1.789, 2.249, 20.892], [7.226, 5.687, 23.017], [8.34, 7.44, 22.73], [5.812, 3.939, 22.535], [0.564, 0.44, 22.532], [6.831, 7.474, 19.016], [0.609, 5.692, 24.485], [8.606, 0.243, 16.029], [1.219, 8.638, 18.364], [9.828, 2.166, 20.375], [3.09, 7.444, 22.724], [3.092, 0.443, 22.726], [1.59, 9.145, 20.868], [7.226, 2.186, 23.018], [3.235, 2.201, 18.867], [1.974, 9.193, 23.013], [6.998, 2.215, 20.862], [0.644, 0.524, 20.47], [0.604, 9.193, 24.487], [1.977, 2.192, 23.015], [3.415, 2.192, 24.544], [4.447, 0.428, 18.665], [4.34, 3.948, 18.753], [4.454, 5.651, 20.44], [8.443, 9.154, 17.386], [5.851, 9.188, 24.486], [9.814, 3.937, 24.115], [5.857, 2.188, 24.492], [5.859, 5.692, 24.491], [8.662, 9.189, 24.551], [3.091, 3.942, 22.728], [7.104, 3.996, 18.936], [8.304, 5.753, 19.255], [0.563, 3.938, 22.53], [0.694, 7.285, 20.29], [1.55, 0.177, 10.24], [1.017, 6.157, 18.52], [0.739, 9.92, 14.162], [9.401, 7.679, 19.325], [1.924, 0.548, 18.899], [0.622, 6.459, 15.956], [3.924, 4.126, 15.192], [9.651, 5.839, 11.862], [4.952, 3.364, 12.846], [9.035, 6.128, 17.354], [3.067, 9.345, 18.722], [10.346, 6.892, 10.724], [10.658, 5.75, 13.459], [2.624, 5.896, 14.281], [5.199, 9.687, 14.621], [4.502, 1.683, 14.608], [8.01, 9.177, 19.269], [4.67, 0.464, 16.179], [3.962, 7.818, 13.182], [4.485, 2.187, 20.514], [2.348, 0.001, 14.452], [3.065, 5.506, 18.831], [3.62, 9.369, 16.95], [3.512, 7.464, 19.152], [1.83, 5.656, 20.864], [1.366, 8.074, 14.026]]}, "run_times": ["melt and quench of 2 cells with the learned potential PET-MAD, 64 runs (170 atoms): 3,037 to 6,193 s each on 4 vCPUs (AMD EPYC, Intel Xeon).", "r²SCAN relaxation, 128 runs (170 atoms): 350 to 2,711 s each on 16 vCPUs (AMD EPYC, Intel Xeon).", "HSE06 single point, 4 runs (170 atoms): 1,071 to 3,193 s each on 16 vCPUs (AMD EPYC, Intel Xeon)."]}